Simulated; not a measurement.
{"formula": "AgZrF5", "space_group": "Immm", "property": "large polarons", "method": {"name": "r²SCAN, by Fröhlich's model and Feynman's solution of it, from the band masses, the Born charges and the vibrations at Γ", "program": "dft", "known_error": "In our tests on six simple semiconductors and halides, the electrons' coupling lay within 20% of the value that follows from measurements in five (listed by Devreese, arXiv:cond-mat/0004497) and was half of it in CuCl (whose measured phonon we took from memory), and holes, edges of d or f bands and compounds of Pb, Bi or Po weren't tested."}, "notes": ["Masses are in electron masses, at the polar phonons' energy from each band edge, and α is the Fröhlich coupling. The model leaves out short-range forces, which can trap a carrier whatever its α.", "Here k is in the reciprocal vectors of the cell that is given.", "The remaining notes are on the crystal's structure and ground state.", "r²SCAN puts Cu's and Ag's filled d levels too high, so such a compound's gap is typically 1 to 2 eV too narrow, and can close."], "caution": "Some of these results are doubtful; see the notes after them.", "structure": {"cell": {"a": 4.164, "b": 6.968, "c": 8.608}, "sites": [["Ag", "2a", 0, 0, 0], ["Zr", "2c", 0.5, 0.5, 0], ["F", "2d", 0.5, 0, 0.5], ["F", "4h", 0, 0.2859, 0.5], ["F", "4i", 0, 0, 0.2701]], "relaxed_in": "r²SCAN", "starting_structure": "a calculated one from the Alexandria database"}, "values": {"electron_frohlich_coupling": null, "electron_polaron_binding_meV": null, "electron_polaron_mass_m_e": null, "hole_frohlich_coupling": null, "hole_polaron_binding_meV": null, "hole_polaron_mass_m_e": null, "mean_longitudinal_polar_phonon_meV": null}, "ground_state": {"method": "r²SCAN", "program": "dft", "energy_above_hull_meV_per_atom": 90, "magnetic_order": "none"}, "notes_on_the_results": {"notes": ["A vibration at Γ is too near zero to tell whether the crystal would distort. It lies at 18i cm⁻¹, and its kinetic energy is 100% F.", "ε∞ is 2.28. What follows is for the undistorted crystal, and leaves out any vibration that stays imaginary with the long wave's own field. By the others, 1/ε∞ − 1/ε₀, as a mean over directions, is 0.330. The longitudinal polar modes that screen most lie between 12 and 79 meV. One mean stands for them only roughly. Of all this, only ε∞ counts as a value.", "Electrons, at Γ: the conductivity mass is 0.68, and α uses ⟨√m⟩² = 0.68. Summed over the polar modes, α is 5.73, and with a mean phonon of 36 meV the length √(ħ/2mω) is 12.4 Å. The polaron is bound by 229 meV, and its mass is 3.9. The polaron's binding and mass are unsure, since so strongly coupled a carrier may well trap itself and hop, which a large polaron's model doesn't describe. None of these numbers for the electrons counts as a value, since the crystal may distort.", "Holes, at the zone-boundary point k = (0.5, 0, 0.5): the conductivity mass is 2.5, and α uses ⟨√m⟩² = 3.5. Summed over the polar modes, α is 13.27, and with a mean phonon of 36 meV the length √(ħ/2mω) is 5.5 Å. The polaron is bound by 765 meV, and its mass is 3900. With the band's anisotropy, the coupling is taken to add to the polaron's mass as α = 17.39 would in a round band. By direction and band, the masses run from about 1.1 to 12 or more, so one mass stands for them only roughly. The polaron's binding and mass are unsure, since so strongly coupled a carrier may well trap itself and hop, which a large polaron's model doesn't describe. Another valley at the zone-boundary point k = (0, 0.5, 0.5), 0.09 eV further from the gap, is left out. None of these numbers for the holes counts as a value, since the crystal may distort.", "The remaining notes are on the crystal's structure and ground state.", "The crystal's relaxation began in space group C2/c with 14 atoms in the primitive cell, and ended within 0.03 Å of the higher symmetry of space group Immm."]}, "run_times": {"this_property": ["r²SCAN DFPT Γ-point phonons, permittivity and Born charges with their ground state (7 atoms, 80 k-points, further k-points of its own for the field's response): 19 s on 16 vCPUs (AMD EPYC).", "r²SCAN single point with band energies, 5 runs (7 atoms, 80 k-points): from 5 s (bands at 1 k-point) to 10 s (bands at 98 k-points) on 4 vCPUs (AMD EPYC), summing to 37 s.", "Together these used 7.5 vCPU-minutes."]}}